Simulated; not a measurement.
{"material": "amorphous SiO₂/largely crystalline HfO₂ with an oxide layer of 75% Ti and 25% Pr", "family": "dipole layers between amorphous silica and largely crystalline hafnia", "design": {"dopant": "Ti", "codopant": "Pr", "share": 25}, "added_cations_1e14_per_cm2": {"Pr": 1.81, "Ti": 5.44}, "method": "Learned potentials made this structure. NEP89 quenched the two films, and PET-MAD relaxed them, and then, with every mass set to 25 u, melted the middle of the stack at 5000 K, held it at 3200 K for 4.5 ps, cooled it to 1400 K in 9 ps and then to 100 K, and relaxed it. r²SCAN in our DFT code at 500 eV (PAW, Γ point, dipole correction) then relaxed it for up to 12 steps, towards 0.12 eV/Å. Atoms tagged 0 stayed where the potentials put them, and those tagged 2 moved as one body. The undoped stacks' and crystalline oxides' values were calculated beforehand in our DFT code, with the same PAW files. A threshold shift is the vacuum step of a blank, which is the same stack with a layer of HfO₂, less this stack's. The learned potential is poor for open 4f shells, so it melted La in place of Pr, and only the DFT relaxation tells the two apart. There Pr is trivalent, with its 4f electrons held in the core, so their levels are left out of the gap.", "check_against_measurements": "This method missed its check: for six elements, differences between mean shifts were 0.32 V off, where 0.25 was allowed and predicting no change gives 0.44. That supports a large change's direction, and not its size. The other quantities are unchecked. No measured shift was compared for Pr. Measured with Ti alone, in other stacks: about +0.25 V for 1 nm of its oxide (Maeng et al., Applied Physics Letters 96, 082905, 2010).", "limits": "There is no silicon channel, gate metal or fixed charge, and the layer was put at the interface by hand. The potentials have no explicit long-range electrostatics. PET-MAD's energies favour large dipoles more than r²SCAN's do, so it probably exaggerates differences between layers. The slab's free faces can set its gap. The melt's height is fixed by an assumed volume for each oxide, which the added thickness mostly repeats.", "note": "This is one small glass. Its step scatters from glass to glass by 0.6 to 1.2 V, depending on the layer, so only the mean of many is a prediction. A state's shares are as our DFT code divides it among the atoms, and another division would give other shares.", "caution": "Some of these results are doubtful; see the notes after them.", "zero_of_the_shifts": "The blank only adds HfO₂ to HfO₂, which should shift nothing, yet its vacuum step lies 0.26 ± 0.05 V from that of the stack with no layer, for an unknown cause. So the zero of these shifts is unsure by about that much, and those from the blank were mostly more negative than the measured ones. This layer's mean shift is negative from the blank and positive from the stack with no layer, so the calculation doesn't show which way it moves a threshold.", "threshold_shift_of_all_cells_V": {"mean": -0.144, "standard_error": 0.068, "cells": 127, "mean_from_the_stack_with_no_layer": 0.122}, "r2SCAN": {"vacuum_step_hafnia_less_silica_eV": -1.394, "slab_gap_eV": 3.236, "highest_filled_state_shares": {"O": 0.95, "Si": 0.0, "Hf": 0.04, "Ti": 0.0, "Pr": 0.0}, "lowest_empty_state_shares": {"O": 0.22, "Si": 0.0, "Hf": 0.03, "Ti": 0.74, "Pr": 0.0}, "threshold_shift_V": 0.443, "largest_force_left_eV_per_angstrom": 0.103, "dopants": {"Pr": {"effective_coordination_number": 6.02, "oxygen_bond_angstrom": 2.445, "share_of_its_oxygens_on_Si": 0.07, "share_of_its_oxygens_on_Hf": 0.93}, "Ti": {"effective_coordination_number": 4.57, "oxygen_bond_angstrom": 1.889, "share_of_its_oxygens_on_Si": 0.14, "share_of_its_oxygens_on_Hf": 0.68}}, "Si_O_Si_bridges": 44, "oxygens_on_one_Si": 8, "O_O_bonds": 0}, "structure_from_the_learned_potentials": {"cell_angstrom": [10.5, 10.5, 29.0], "elements": "O O O O Si O O Si O O O Si O O Si O O Si O O O O O O O O O O Si O Si O Si O O Si O Si O O O O Si O Si O O Si O O Si Si Si O O Si O O O O O Si Si O Si Si O Si Si Si O O O O O O O O O O Hf Hf Hf Hf Hf O Hf O O Hf Hf O O O O O O O O Hf O O O Hf Hf O Hf O O Hf Hf O Hf O O Hf O O O O O O Hf O O Hf Hf Hf O O Hf Hf Hf O Hf O O O O O O O O O O Ti Ti O O Pr O O Ti Ti O O O Ti O O O Ti O Pr O O O", "tags": "01000010101100001000110010110110011101110110101010101000111111100011011021212121222121112212122222112212122111122221211112211211211122221111122111111111111111111111111", "positions_angstrom": [[1.927, 1.31, 7.618], [7.324, 7.29, 11.713], [3.949, 4.829, 5.847], [0.362, 1.265, 5.497], [1.901, 1.433, 5.985], [4.692, 8.739, 5.363], [5.838, 5.841, 13.427], [2.369, 4.428, 5.977], [1.163, 1.648, 12.413], [0.579, 6.617, 7.421], [1.135, 9.233, 11.823], [4.149, 3.009, 14.442], [9.398, 4.539, 7.198], [5.057, 4.369, 8.048], [8.849, 8.543, 6.043], [2.846, 0.21, 5.471], [0.915, 0.082, 14.474], [0.757, 1.27, 8.735], [10.086, 7.746, 5.322], [2.122, 8.178, 5.842], [0.086, 2.486, 14.737], [8.622, 4.982, 11.174], [7.41, 8.107, 5.41], [7.438, 3.297, 8.423], [5.419, 2.84, 10.246], [5.612, 6.641, 6.657], [4.845, 7.879, 9.537], [2.344, 7.916, 9.971], [5.364, 5.053, 6.617], [0.634, 2.401, 9.853], [4.357, 2.653, 11.455], [6.166, 9.104, 7.481], [8.04, 3.655, 6.946], [0.552, 4.066, 11.822], [0.17, 5.212, 9.54], [8.85, 8.111, 9.181], [9.86, 1.13, 7.93], [1.259, 1.627, 14.051], [4.446, 1.107, 11.892], [2.886, 3.048, 10.923], [2.357, 2.89, 5.424], [8.02, 9.196, 10.059], [7.519, 6.048, 10.66], [6.804, 4.389, 6.136], [1.334, 2.77, 11.267], [1.598, 4.3, 7.433], [1.108, 10.368, 9.498], [5.981, 8.136, 6.173], [6.409, 9.871, 11.96], [1.528, 5.65, 5.222], [5.01, 10.254, 11.255], [9.491, 1.085, 6.343], [6.091, 3.893, 9.214], [8.904, 10.156, 5.891], [3.611, 9.394, 7.669], [0.962, 7.053, 5.904], [4.559, 3.421, 12.882], [10.322, 8.115, 9.792], [8.142, 6.676, 9.327], [8.81, 9.305, 12.673], [6.261, 5.181, 10.198], [7.656, 8.914, 11.633], [3.744, 7.732, 10.786], [8.875, 8.168, 7.617], [4.966, 9.235, 8.56], [0.256, 5.11, 7.936], [3.747, 6.539, 11.874], [10.222, 5.258, 11.095], [3.306, 9.262, 6.069], [1.124, 8.937, 10.242], [5.159, 10.436, 9.63], [8.444, 2.309, 6.123], [2.624, 6.608, 23.716], [2.668, 0.312, 20.025], [2.62, 1.359, 23.719], [6.109, 5.616, 20.014], [6.121, 9.048, 23.774], [8.507, 2.979, 17.348], [4.368, 1.398, 21.764], [7.889, 0.089, 18.278], [9.622, 5.237, 22.244], [4.372, 2.652, 23.348], [0.873, 7.9, 23.346], [9.777, 4.197, 18.462], [7.87, 7.901, 23.346], [6.012, 9.467, 15.66], [8.712, 6.952, 16.573], [9.646, 0.202, 20.135], [7.871, 1.401, 21.764], [0.872, 2.65, 23.347], [0.944, 1.425, 19.601], [2.622, 9.049, 23.778], [9.908, 5.168, 16.162], [0.873, 4.122, 21.958], [0.868, 1.4, 21.762], [2.622, 3.8, 23.776], [9.62, 6.605, 23.716], [7.869, 6.651, 21.761], [2.648, 2.802, 20.05], [0.915, 6.845, 19.72], [6.12, 6.607, 23.716], [9.622, 3.796, 23.769], [2.46, 7.87, 19.006], [2.624, 10.487, 22.249], [0.12, 9.112, 13.408], [6.121, 1.358, 23.719], [6.121, 5.237, 22.245], [7.139, 4.094, 15.254], [0.933, 5.498, 18.261], [7.761, 6.778, 19.69], [4.335, 1.566, 19.564], [7.871, 9.374, 21.958], [6.122, 10.487, 22.248], [9.622, 9.045, 23.77], [6.122, 3.799, 23.773], [7.858, 1.616, 19.654], [4.369, 6.648, 21.759], [2.709, 2.239, 14.439], [6.045, 8.137, 19.949], [3.97, 2.762, 17.892], [8.155, 5.59, 18.051], [4.371, 4.122, 21.959], [4.371, 7.899, 23.346], [5.01, 0.279, 17.964], [2.117, 5.368, 13.876], [7.872, 2.652, 23.347], [4.324, 6.839, 19.508], [0.21, 5.888, 14.0], [4.372, 9.372, 21.959], [9.543, 2.732, 19.828], [9.065, 3.487, 15.452], [2.592, 4.115, 18.57], [9.623, 10.487, 22.246], [0.875, 9.373, 21.96], [2.622, 5.237, 22.246], [7.871, 4.123, 21.957], [6.128, 0.21, 20.142], [7.695, 8.159, 18.06], [6.214, 2.668, 19.333], [9.576, 5.491, 20.136], [4.893, 8.09, 17.747], [9.622, 1.355, 23.719], [0.871, 6.648, 21.762], [2.662, 5.547, 20.171], [3.96, 9.108, 11.639], [9.5, 9.527, 18.538], [6.258, 9.43, 18.661], [0.937, 2.929, 18.119], [5.183, 1.994, 15.219], [5.914, 4.077, 17.323], [3.921, 7.29, 14.975], [8.76, 7.012, 14.572], [5.336, 7.809, 15.989], [4.889, 0.383, 16.094], [9.034, 4.649, 13.741], [3.338, 10.234, 15.805], [4.134, 5.469, 18.066], [7.366, 5.626, 14.206], [9.723, 8.042, 19.679], [6.691, 6.572, 15.946], [0.824, 7.718, 14.642], [3.858, 5.894, 13.703], [4.226, 4.445, 15.159], [1.864, 8.81, 16.711], [0.573, 10.449, 18.113], [10.055, 8.356, 17.035], [0.017, 6.514, 12.098]]}, "structure_after_r2SCAN": {"cell_angstrom": [10.5, 10.5, 29.0], "elements": "O O O O Si O O Si O O O Si O O Si O O Si O O O O O O O O O O Si O Si O Si O O Si O Si O O O O Si O Si O O Si O O Si Si Si O O Si O O O O O Si Si O Si Si O Si Si Si O O O O O O O O O O Hf Hf Hf Hf Hf O Hf O O Hf Hf O O O O O O O O Hf O O O Hf Hf O Hf O O Hf Hf O Hf O O Hf O O O O O O Hf O O Hf Hf Hf O O Hf Hf Hf O Hf O O O O O O O O O O Ti Ti O O Pr O O Ti Ti O O O Ti O O O Ti O Pr O O O", "tags": "01000010101100001000110010110110011101110110101010101000111111100011011021212121222121112212122222112212122111122221211112211211211122221111122111111111111111111111111", "positions_angstrom": [[1.927, 1.31, 7.618], [7.197, 7.449, 11.652], [3.949, 4.829, 5.847], [0.362, 1.265, 5.497], [1.901, 1.433, 5.985], [4.692, 8.739, 5.363], [6.24, 5.546, 13.218], [2.369, 4.428, 5.977], [1.294, 1.629, 12.37], [0.579, 6.617, 7.421], [1.133, 9.221, 11.808], [4.312, 2.904, 14.327], [9.398, 4.539, 7.198], [5.057, 4.369, 8.048], [8.849, 8.543, 6.043], [2.846, 0.21, 5.471], [1.216, -0.223, 14.312], [0.757, 1.27, 8.735], [10.086, 7.746, 5.322], [2.122, 8.178, 5.842], [0.273, 2.114, 14.75], [8.666, 5.216, 11.363], [7.41, 8.107, 5.41], [7.438, 3.297, 8.423], [5.445, 2.83, 10.197], [5.612, 6.641, 6.657], [4.909, 7.872, 9.502], [2.435, 7.929, 10.027], [5.364, 5.053, 6.617], [0.604, 2.395, 9.858], [4.348, 2.656, 11.359], [6.166, 9.104, 7.481], [8.04, 3.655, 6.946], [0.617, 4.097, 11.79], [0.123, 5.2, 9.535], [8.915, 8.139, 9.182], [9.86, 1.13, 7.93], [1.476, 1.367, 13.975], [4.386, 1.119, 11.833], [2.894, 3.073, 10.808], [2.357, 2.89, 5.424], [8.148, 9.275, 10.049], [7.498, 6.149, 10.707], [6.804, 4.389, 6.136], [1.368, 2.768, 11.236], [1.598, 4.3, 7.433], [1.145, 10.369, 9.491], [5.981, 8.136, 6.173], [6.517, 10.068, 11.911], [1.528, 5.65, 5.222], [5.059, 10.288, 11.25], [9.491, 1.085, 6.343], [6.112, 3.911, 9.202], [8.904, 10.156, 5.891], [3.611, 9.394, 7.669], [0.962, 7.053, 5.904], [4.564, 3.458, 12.763], [10.411, 8.083, 9.733], [8.183, 6.719, 9.378], [8.888, 9.259, 12.669], [6.34, 5.173, 10.197], [7.711, 9.024, 11.61], [3.865, 7.716, 10.783], [8.875, 8.168, 7.617], [4.966, 9.235, 8.56], [0.256, 5.11, 7.936], [4.004, 6.466, 11.79], [10.28, 5.33, 11.102], [3.306, 9.262, 6.069], [1.182, 8.934, 10.232], [5.145, 10.439, 9.62], [8.444, 2.309, 6.123], [3.202, 6.766, 23.356], [3.24, 0.443, 19.685], [3.198, 1.516, 23.358], [6.671, 5.741, 19.609], [6.7, 9.206, 23.414], [8.917, 3.013, 17.347], [4.947, 1.556, 21.404], [8.443, 0.212, 17.88], [10.201, 5.395, 21.884], [4.951, 2.809, 22.988], [1.452, 8.058, 22.986], [10.363, 4.346, 18.196], [8.449, 8.059, 22.986], [6.52, 9.373, 15.228], [9.192, 7.025, 16.269], [10.195, 0.352, 19.749], [8.45, 1.559, 21.403], [1.451, 2.808, 22.987], [1.521, 1.557, 19.245], [3.201, 9.206, 23.418], [10.351, 5.048, 15.947], [1.452, 4.28, 21.598], [1.446, 1.557, 21.402], [3.201, 3.957, 23.416], [10.199, 6.763, 23.356], [8.448, 6.808, 21.401], [3.196, 2.941, 19.687], [1.487, 6.989, 19.371], [6.699, 6.765, 23.356], [10.201, 3.954, 23.409], [3.002, 8.014, 18.619], [3.203, 10.645, 21.889], [0.177, 8.758, 13.369], [6.7, 1.516, 23.358], [6.7, 5.395, 21.885], [7.5, 3.992, 15.158], [1.488, 5.671, 17.878], [8.292, 6.95, 19.352], [4.912, 1.679, 19.215], [8.45, 9.531, 21.598], [6.7, 10.645, 21.888], [10.201, 9.203, 23.409], [6.701, 3.957, 23.413], [8.475, 1.788, 19.245], [4.948, 6.806, 21.399], [2.881, 2.096, 14.406], [6.6, 8.275, 19.627], [4.578, 2.914, 17.603], [8.717, 5.704, 17.776], [4.95, 4.279, 21.599], [4.95, 8.057, 22.986], [5.575, 0.382, 17.571], [2.517, 5.105, 13.682], [8.451, 2.809, 22.987], [4.847, 7.026, 19.154], [0.669, 5.642, 13.88], [4.95, 9.529, 21.599], [10.19, 2.883, 19.576], [9.405, 3.341, 15.363], [3.157, 4.25, 18.2], [10.202, 10.644, 21.886], [1.454, 9.531, 21.6], [3.201, 5.394, 21.886], [8.45, 4.281, 21.597], [6.713, 0.333, 19.767], [8.177, 8.245, 17.692], [6.75, 2.794, 19.143], [10.181, 5.659, 19.799], [5.44, 8.214, 17.427], [10.201, 1.512, 23.359], [1.45, 6.806, 21.402], [3.214, 5.694, 19.809], [4.124, 9.055, 11.684], [10.07, 9.699, 18.116], [6.815, 9.568, 18.307], [1.488, 3.069, 17.767], [5.48, 1.854, 14.77], [6.489, 4.275, 17.286], [4.368, 7.14, 14.743], [9.22, 6.946, 14.271], [5.794, 7.774, 15.686], [5.4, 0.286, 15.693], [9.418, 4.441, 13.67], [3.867, 10.094, 15.437], [4.661, 5.659, 17.722], [7.769, 5.456, 14.026], [10.309, 8.178, 19.2], [7.175, 6.536, 15.686], [1.275, 7.45, 14.515], [4.252, 5.678, 13.531], [4.507, 4.311, 15.086], [2.288, 8.764, 16.27], [1.154, 10.553, 17.735], [10.416, 8.584, 16.517], [0.281, 6.543, 12.075]]}, "notes_on_the_results": {"known_limit": "Where our DFT code holds a lanthanide's 4f shell in the core, it uses pslibrary's PAW files with an added f projector. That projector was set by agreement with VASP, so a repeat in VASP isn't wholly independent. "}, "run_times": ["melt and quench of 2 cells with the learned potential PET-MAD, 64 runs (167 atoms): 2,218 to 6,392 s each on 4 vCPUs (AMD EPYC, Intel Xeon).", "r²SCAN relaxation in our DFT code, 128 runs (167 atoms): 130 to 1,013 s each on 16 vCPUs (AMD EPYC, Intel Xeon).", "HSE06 single point in our DFT code, 4 runs (167 atoms): 500 to 757 s each on 16 vCPUs (AMD EPYC)."]}